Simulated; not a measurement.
{"formula": "Ta5Ge0.75Ga2.25", "space_group": "I4/mcm", "property": "random alloy", "of": {"alloy": "Ta5(Ge1-xGax)3", "x": 0.75}, "method": {"name": "r²SCAN on a special quasirandom cell of 64 atoms, at 0 K and without the entropy of mixing", "program": "The DFT code, and icet 4.0 for the arrangement", "known_error": "We have no test on such alloys, and in our tests on eight alloys of two metals, the mixing energy missed the measured or fitted one by 17 meV per atom on average, and by 48 in Cu–Au."}, "notes": ["Neither end member was found to have moments, and the cell was calculated without spin.", "The distances are means over each shared site's 10 nearest atoms.", "Ge is spread evenly over 2 kinds of site, though real atoms may prefer one.", "The formation energy is relative to bcc Ta, α-Ga and diamond Ge."], "structure": {"cell": {"a": 10.179, "c": 5.114}, "sites": [["Ta", "4b", 0, 0.5, 0.25], ["Ta", "16k", 0.0754, 0.222, 0], [{"Ge": 0.25, "Ga": 0.75}, "4a", 0, 0, 0.25], [{"Ge": 0.25, "Ga": 0.75}, "8h", 0.1654, 0.6654, 0]], "relaxed_in": "r²SCAN", "starting_structure": "one between the relaxed Ta5Ge3 and Ta5Ga3, both begun in the structure of Ta5Ge3, which is a calculated one from the Materials Project"}, "values": {"mixing_energy_meV_per_atom": -6.8, "interaction_parameter_eV_per_shared_site": -0.097, "formation_energy_eV_per_atom": -0.353, "density_g_per_cm3": 13.99, "volume_Å3_per_atom": 16.56, "volume_above_vegards_law_percent": 0.0, "mean_nearest_neighbour_distances_Å": {"Ta–Ge": 2.77, "Ta–Ga": 2.78, "Ge–Ga": 2.58, "Ga–Ga": 2.53}}, "ground_state": {"method": "r²SCAN", "program": "dft", "energy_above_hull_meV_per_atom": 21}, "notes_on_the_results": {"notes": ["Among measured and predicted phases the hull is of Ta5Ga2Ge (I4/mcm), Ta3Ga2 (P4/mbm) and Ta3Ge (P4_2/n), and lies 28 meV per atom below the end members in this structure, from which the mixing energy is taken.", "The mixing energy takes the end members on the cell's own k-points, and would be −6.5 meV per atom with them on their usual meshes. In our tests on small cells of metals, the k-points left errors of up to 4 meV per atom in the mixing energy.", "The structure is the supercell's average, in Ta5Ge3's symmetry, and the atoms lie up to 0.03 Å from its sites. A learned potential took the relaxation's first steps, and DFT finished it."]}, "run_times": {"this_property": ["r²SCAN single point, 5 runs (16 atoms): from 13 s (45 k-points, spin-polarised) to 53 s (360 k-points) on 4 vCPUs, summing to 2.3 min.", "r²SCAN relaxation (16 atoms, 160 k-points, 5 steps): 25 s on 4 vCPUs (Intel Xeon 6975P-C).", "r²SCAN single point with band energies (16 atoms, 160 k-points, bands at 129 k-points): 11 s on 16 vCPUs (AMD EPYC).", "r²SCAN single point with density of states (16 atoms, 81 k-points, 648-point k-mesh for the density of states): 30 s on 4 vCPUs (Intel Xeon Platinum 8488C).", "r²SCAN+SOC single point with density of states (16 atoms, 81 k-points, 648-point k-mesh for the density of states): 65 s on 4 vCPUs (Intel Xeon 6975P-C).", "The learned potential PET-MAD, first guess at the structure, which DFT may not use (16 atoms): 14 s on 4 vCPUs (AMD EPYC).", "r²SCAN single point, 5 runs (16 atoms): from 22 s (160 k-points, light settings) to 46 s (160 k-points, spin-polarised, light settings) on 4 vCPUs (Intel Xeon), summing to 3.1 min.", "r²SCAN single point, 3 runs: from 55 s (16 atoms, 480 k-points) to 14 min (64 atoms, 120 k-points) on 16 vCPUs (Intel Xeon), summing to 17 min.", "r²SCAN relaxation, 2 runs: 13 s (16 atoms, 160 k-points, 3 steps) and 6.3 min (64 atoms, 48 k-points, 4 steps) on 16 vCPUs (Intel Xeon).", "r²SCAN single point with band energies (16 atoms, 160 k-points, bands at 129 k-points): 14 s on 16 vCPUs (Intel Xeon).", "The learned potential PET-MAD, relaxations of the shaken end members, with the choice of their supercell (64 atoms): 56 s on 4 vCPUs (Intel Xeon).", "icet and the learned potential PET-MAD, search for a special quasirandom structure, and its relaxation to start DFT from (64 atoms): 25 s on 4 vCPUs (AMD EPYC).", "Together these used 7.1 vCPU-hours.", "Of these, the runs added for a random alloy's supercell (methods run: r²SCAN, a learned potential) used 7.0 vCPU-hours.", "A calculation may also rest on runs that weren't added for it.", "Its runs, timed or not, include those on its pure end members."]}}